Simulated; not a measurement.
{"formula": "La3Au2Al4", "space_group": "C2/m", "property": "optical response and colour of a metal", "method": {"name": "r²SCAN", "program": "dft", "known_error": "In our tests on 21 metals, its reflectance near 633 nm missed the measured one by 4 percentage points in the median, but by 19 to 28 in copper, TiN and AuAl₂, and in an earlier test by 38 in VN."}, "notes": ["The spectrum is that of independent particles, without local fields or spin–orbit coupling. The free electrons' damping isn't calculated, but taken as 0.1 eV. The transitions between bands are smeared by 0.1 eV, and their lifetimes, which would smooth peaks and dips, are left out.", "A reflectance is a flat surface's at normal incidence, and the colour is that of its mirror reflection in daylight. They and ε are means over polarisations. The film is free-standing and has that mean ε, and the sunlight is AM1.5G. The sphere is far smaller than the wavelength, and a value for a range is a mean over photon energy.", "r²SCAN puts the filled d bands of Au too high, so any transitions from them begin too low, in a true metal by some tenths of an eV. r²SCAN misplaces the f levels of La, so the transitions from or to them are unreliable.", "The lowest plasmon is taken as the first energy at which ε₁ rises through zero with an ε₂ under 2, or under 5 if that zero is sharp. The strongest peak of energy loss can lie far higher. Over 8 eV ε₁ often grazes zero, so the plasmon can be many eV wide, and another zero could have counted. Its energy hasn't been tested against measurement."], "caution": "The crystal's structure or ground state is in some doubt; see the notes after the results.", "structure": {"cell": {"a": 11.84, "b": 4.41, "c": 9.068, "beta": 111.72}, "sites": [["La", "2a", 0, 0, 0], ["La", "4i", 0.3964, 0, 0.3224], ["Au", "4i", 0.3354, 0, 0.7005], ["Al", "4i", 0.1447, 0, 0.4276], ["Al", "4i", 0.2693, 0, 0.935]], "relaxed_in": "r²SCAN", "starting_structure": "a calculated one from the Alexandria database"}, "values": {"unscreened_plasma_energy_of_free_electrons_eV": 3.0, "least_unscreened_plasma_energy_over_polarisations_eV": 2.06, "polarisation_of_plasmon_and_onset": "in the direction in which the crystal conducts best", "lowest_plasmon_eV": 12.28, "interband_onset_eV": null, "reflectance_percent": {"450 nm": 51, "550 nm": 55, "633 nm": 55, "650 nm": 55}, "permittivity_at_633_nm": {"ε1": -2.5, "ε2": 19}, "interband_ε2": {"0.5 eV": 67, "0.75 eV": 43, "1 eV": 33, "1.25 eV": 26, "1.5 eV": 23, "2 eV": 18, "3 eV": 9.0, "5 eV": 8.0}, "plasmonic_quality_−ε1/ε2_at_633_nm": 0.13, "colour_CIELAB": {"L*": 79, "a*": 0, "b*": 4, "C*": 4}, "sunlight_absorbed_by_an_opaque_piece_percent": 42, "daylight_through_a_10_nm_film_percent": 28, "width_of_hyperbolic_range_eV": 0.0, "absorption_of_a_small_sphere_in_water_um2_per_um3": {"400 to 700 nm": 21, "700 to 1350 nm": 5.8}, "mean_interband_ε2_from_800_to_2500_nm": 36}, "ground_state": {"method": "r²SCAN", "program": "dft", "energy_above_hull_meV_per_atom": 62, "magnetic_order": "none"}, "notes_on_the_results": {"notes": ["The free electrons' plasma energy is 3.00 eV (3.9 along b, 2.8 at 7° from a and 2.1 nearly perpendicular to the ab plane). The plasmon is given for light polarised in the direction in which the crystal conducts best. That polarisation's ε₁ first rises through zero at 3.56 eV, but with an ε₂ of 6.5 that is too damped to count as a plasmon. The lowest zero that is sharp, or has little loss, is the plasmon at 12.28 eV.", "Up to 8 eV, the mean ε₂ of the transitions between bands has a local peak of 9.1 at 4.5 eV. For light polarised in the direction in which the crystal conducts best, the ε₂ of the transitions between bands is already over 1 at 0.3 eV, the lowest energy that is looked at, so no onset is given. A clear window, in which it stays under 1 just above the plasmon, is looked for only where the plasmon lies under 5 eV.", "At 633 nm, by axis, ε is −5.3 + 19i along b, −4.2 + 19i at 17° from c and 2.1 + 18i at 38° from a. Depending on the polarisation, the reflectance runs from 50 to 59%, a contrast of 9 points.", "The absorption of a small sphere of it in water has no strong, clear peak between 0.5 and 5 eV, but rises to 61 μm² per μm³ by 5 eV. The sphere's plasmon needs ε₁ near −3.5 and a small ε₂.", "From 0.3 eV, the lowest energy that is looked at, to 2.28 eV, ε₁ is negative for one polarisation and positive for another, and that is the widest of several such stretches. But to count as hyperbolic it has to be larger in size than ε₂ in both, and no such range is 0.05 eV wide. Within that stretch it comes nearest at 0.90 eV, where ε is −19 + 37i along b and 6.9 + 34i at 56° from c.", "The remaining notes are on the crystal's structure and ground state.", "The crystal's relaxation moved far from the starting structure.", "Started from a learned potential's guess instead, DFT relaxes the crystal into another form, with space group C2/m and 24.13 Å³ per atom, which is 35 meV per atom lower, and which the energy above the hull doesn't count."]}, "run_times": {"this_property": ["r²SCAN single point with independent-particle optics (9 atoms, 288 k-points, 144-point k-mesh for the optics, 141 bands, k·p interpolation between the k-points): 94 s on 4 vCPUs (AMD EPYC)."]}}